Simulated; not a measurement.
{"formula": "Ni4CuGa", "space_group": "C2/m", "property": "magnetic ground state among collinear orders", "method": {"name": "r²SCAN", "program": "dft", "known_error": "On metals of V to Ni other than oxides and halides in our tests, it told rightly whether a magnet has a net moment or is an antiferromagnet in 82 of 96, made strong magnets' net moments 14% too large on average, and gave moments to 13 of 22 that have no magnetic order. Its competing phases and elements may have used any of our builds. Put on one zero, their energies agreed within 0.13 meV per atom in nine of ten, but about one magnetic run in fifty ended in another state."}, "notes": ["The moments are spins alone, and a site's is that within a sphere whose radius is about 0.4 of its atom's shortest bond.", "A label such as Ni1 counts that element's sites, in the structure's order.", "Plain r²SCAN's moments in the antiferromagnetic metals that we tested were about right where the measured ones are large, but 1 to 2 μB too high where those are about 2 μB or less. Plain r²SCAN also gives moments, small or large, to many metals that have no magnetic order."], "caution": "Some of these results are doubtful; see the notes after them.", "values": {"magnetic_order": "antiferromagnetic", "kind_of_order_is_decided_in_this_method": false, "net_moment_μB_per_formula_unit": 0.0, "site_moments_μB": {"Ni1": [0.16, -0.16], "Ni2": [0.27, -0.27]}, "list_of_orders": [{"order": "the ground state's order (spins opposed in all of the Ni1–Ni1 pairs at 2.47 Å, none of the Ni2–Ni2 pairs at 2.50 Å, half at 4.24 Å and half of the Ni1–Ni1 pairs at 4.27 Å)", "energy_meV_per_magnetic_atom": -0.1}, {"order": "parallel spins (0.2 μB on only half of the Ni)", "energy_meV_per_magnetic_atom": 0}, {"order": "spins opposed in none of the Ni1–Ni1 pairs at 2.47 Å, all of the Ni2–Ni2 pairs at 2.50 Å, half at 4.24 Å and half of the Ni1–Ni1 pairs at 4.27 Å", "energy_meV_per_magnetic_atom": 0.2}]}, "structure": {"cell": {"a": 8.28, "b": 2.559, "c": 6.867, "beta": 114.45}, "sites": [["Ni", "4i", 0.3318, 0, 0.166], ["Ni", "4i", 0.3354, 0, 0.6679], ["Cu", "2a", 0, 0, 0], ["Ga", "2c", 0, 0, 0.5]], "relaxed_in": "r²SCAN", "starting_structure": "a calculated one from the Alexandria database"}, "ground_state": {"method": "r²SCAN", "program": "dft", "energy_above_hull_meV_per_atom": 95}, "notes_on_the_results": {"notes": ["By their coarse meshes of k-points, the list's energies can be several meV off.", "The magnetic order is undecided, since the lowest states are too close to rank with confidence. One of them has a net moment of 0.7 μB per formula unit, and the values are for another. Spins are opposed in all of the Ni1–Ni1 pairs at 2.47 Å and in none of the Ni1–Ni2 pairs at 2.48 Å. DFT often gives a metal weak moments that the real one lacks, so this one's may not be real.", "This is the lowest state found from 13 collinear starts. The list's distances and energies, per Ni, are from rougher runs with fewer k-points, on the structure relaxed from parallel spins. With the full k-points, and relaxed only where that promised a gain, this state lies 0.3 meV per Ni below parallel spins. Relaxing this order promised next to no gain, so its structure is the one to which the parallel start relaxed. The list leaves out further states, from +0.9 up."]}}